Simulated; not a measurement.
{"formula": "In3BiTe", "space_group": "P2_1/m", "property": "surface energy and work function", "of": {"face": "(1 0 0)", "terminations": ["half a plane of In, with In at 0.50 Å and Bi at 1.04 Å beneath it as cut", "half a plane of In, with Te at 1.89 Å beneath it as cut"]}, "method": {"name": "r²SCAN+rVV10 on a slab", "program": "dft", "known_error": "In our r²SCAN tests, work functions were 0.2 eV too low on average and up to 0.7 (37 faces of 16 crystals), and five elements' mean surface energies within 21% of measurement; compounds' are untested."}, "notes": ["The surface stress is rough: in our test on one face of a metal, it went from 0.8 to 1.9 N/m with the mesh and the thickness.", "The cut leaves half of one plane on each side, and a face that ends in a whole plane can have very different values.", "The slab's two sides differ, so its energy and stress are their means, and any pair of numbers is in the order of the terminations.", "The slab is bare and stoichiometric. A learned potential (PET-OMat) chose its cut and starting positions, from which r²SCAN+rVV10 relaxed it, with its middle held. A reconstruction may have been missed, and no other thickness was tried.", "The values leave out spin–orbit coupling."], "caution": "Some of these results are doubtful; see the notes after them.", "structure": {"cell": {"a": 7.322, "b": 4.682, "c": 9.878, "beta": 109.85}, "sites": [["In", "2e", 0.0026, 0.25, 0.3947], ["In", "2e", 0.6281, 0.25, 0.6151], ["In", "2e", 0.7003, 0.25, 0.9808], ["Bi", "2e", 0.5499, 0.25, 0.29], ["Te", "2e", 0.0253, 0.25, 0.8273]], "relaxed_in": "r²SCAN+rVV10", "starting_structure": "a calculated one from the Alexandria database", "slab": {"atoms": 40, "thickness_A": 13.8, "surface_cell": {"a": 9.36, "b": 9.88, "gamma": 90.0}}}, "values": {"mean_surface_energy_J_per_m2": 0.41, "work_function_eV": [4.11, 4.42], "mean_tensile_surface_stress_averaged_over_directions_N_per_m": 0.2, "outer_atoms_move_out_from_slab_middle_A": [{"In": -1.5}, {"In": -0.48}]}, "ground_state": {"method": "r²SCAN+rVV10", "program": "dft", "energy_above_hull_meV_per_atom": 81, "magnetic_order": "none"}, "notes_on_the_results": {"notes": ["Relaxing forms new In–Te bonds of 3.15 Å in place of severed ones.", "It moves In atoms by up to 1.5 Å, so the values are of a face that has rearranged, and may no longer end as it was cut.", "The cut breaks 5.4 In–Bi (3.12 to 3.58 Å), 5.4 In–Te (2.95 to 3.24 Å) and 1.1 In–In (3.47 Å) bonds per nm², besides 4.3 In–In (3.60 Å) contacts, for the two new faces together.", "Another cut of this face gives 0.39 J/m², as the mean of its two sides.", "The remaining notes are on the crystal's structure and ground state.", "The ground state's bands, in r²SCAN+rVV10, touch or overlap only slightly, and that functional can close a real gap."]}, "run_times": {"this_property": ["The learned potential PET-OMat, first guess at the structure, which DFT may not use (10 atoms): 9 s on 4 vCPUs (Intel Xeon).", "The learned potential PET-OMat, screening and relaxations of candidate slabs, 3 runs (at most 128 atoms): from 34 s (1 face) to 4.3 min (13 faces) on 16 vCPUs, summing to 5.6 min.", "r²SCAN+rVV10 relaxation in a fixed cell, 6 runs (cell with vacuum): from 40 s (20 atoms, 40 k-points, 6 steps) to 2.7 min (40 atoms, 16 k-points, 10 steps) on 16 vCPUs (AMD EPYC), summing to 7.3 min.", "r²SCAN+rVV10 single point, 9 runs: from 23 s (10 atoms, 720 k-points) to 98 s (40 atoms, 36 k-points, cell with vacuum) on 16 vCPUs (AMD EPYC), summing to 6.9 min.", "r²SCAN+rVV10 single point with band energies, 3 runs (20 atoms, cell with vacuum): from 45 s (72 k-points, bands at 18 k-points) to 57 s (96 k-points, bands at 22 k-points) on 16 vCPUs (AMD EPYC), summing to 2.5 min.", "r²SCAN+rVV10 single point (10 atoms, 720 k-points): 2.4 min on 4 vCPUs (Intel Xeon Platinum 8488C).", "Together these used 6.1 vCPU-hours.", "These runs were for 6 cuts of its faces together."]}}